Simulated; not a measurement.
{"formula": "Y2MgRh5B2", "space_group": "P4/mbm", "property": "plasma frequency and Fermi velocity", "method": {"name": "r²SCAN", "program": "The DFT code and BoltzTraP2 26.3.1", "known_error": "In our tests on 28 metals, its plasma frequencies missed the measured ones by 13% in the median and were mostly too high, most of all in the magnets Fe and FeSn, at 1.7 and 2.6 times the measured."}, "notes": ["BoltzTraP2 interpolated the bands from 504 irreducible k-points. The sums over the Fermi surface are at 300 K, without spin–orbit coupling. The plasma frequency is Drude's, unscreened. All electrons are taken to have one mean free path λ, which isn't calculated. Correlations that make electrons heavier are left out."], "values": {"plasma_frequency_eV": 3.84, "rms_fermi_velocity_1e5_m_per_s": 4.78, "resistivity_times_mean_free_path_1e-16_ohm_m2": 16.7, "lowest_plasma_frequency_eV": 3.34, "highest_plasma_frequency_eV": 4.69, "resistivity_times_mean_free_path_along_best_axis_1e-16_ohm_m2": 11.3, "resistivity_times_mean_free_path_along_worst_axis_1e-16_ohm_m2": 21.9}, "structure": {"cell": {"a": 9.601, "c": 3.154}, "sites": [["Y", "4g", 0.1762, 0.6762, 0], ["Mg", "2a", 0, 0, 0], ["Rh", "2c", 0, 0.5, 0.5], ["Rh", "8j", 0.07, 0.2252, 0.5], ["B", "4g", 0.3773, 0.8773, 0]], "relaxed_in": "r²SCAN", "starting_structure": "a calculated one from the Alexandria database"}, "ground_state": {"method": "r²SCAN", "program": "dft", "energy_above_hull_meV_per_atom": 0, "magnetic_order": "none"}, "notes_on_the_results": {"notes": ["The plasma frequency is 3.34 eV in the ab plane and 4.69 along c, with a root mean square of 3.84. On their own k-mesh, these sums have 0.36 states per eV and atom at the Fermi level.", "The resistivity times λ is 21.9 × 10⁻¹⁶ Ω m² in the ab plane and 11.3 along c, with a harmonic mean of 16.7."]}, "run_times": {"this_property": ["r²SCAN single point with band energies, 7 runs (20 atoms, 144 k-points): from 10 s (bands at 200 k-points) to 97 s (bands at 504 k-points) on 16 vCPUs, summing to 4.6 min.", "BoltzTraP2, band interpolation and Boltzmann transport, 4 runs (20 atoms, 14 bands): from 4 s (42 irreducible k-points) to 7 s (504 irreducible k-points) on 4 vCPUs (AMD EPYC), summing to 20 s.", "Together these used 74 vCPU-minutes."]}}